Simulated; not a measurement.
{"formula": "Zr2Fe3Cu", "space_group": "P6_3/mmc", "property": "magnetocrystalline anisotropy and orbital moments", "method": {"name": "r²SCAN with spin–orbit coupling, in the projected form, by second variation, summed by tetrahedra, without the spins' canting", "program": "dft", "known_error": "On 20 ferromagnetic metals in our tests, given their measured structures and orders, it had the measured easy direction for 16 and the anisotropy constant within a factor of two for 10, but another order can reverse its sign. r²SCAN has no unique form for spins that can tilt. On 60 random magnets with small cells, in the DFT code but with smearing, older PAW data and coarser k-meshes, the spin–orbit part in its multicollinear form, which we trust less, differed from the projected form's by a median of 21%, and had the other sign for 6."}, "notes": ["The anisotropy is for 0 K, and includes the dipolar energy. We haven't tested the orbital moments against measurements.", "The remaining notes are on the crystal's structure and ground state.", "r²SCAN puts the magnetic metals Cr, Fe and Co too low in energy beside many of their compounds, so one that has been made can seem unstable, most of all where that element is among its competing phases.", "r²SCAN can give a metal moments that are too large, or that the real one lacks, and can choose the wrong order."], "structure": {"cell": {"a": 4.972, "c": 8.275}, "sites": [["Zr", "4f", "1/3", "2/3", 0.0637], ["Fe", "6h", 0.8308, 0.6616, 0.25], ["Cu", "2a", 0, 0, 0]], "relaxed_in": "r²SCAN", "starting_structure": "a calculated one from the Alexandria database"}, "values": {"anisotropy_constant_MJ_per_m3": 1.06, "anisotropy_energy_meV_per_magnetic_atom": 0.19, "easy_axis": "c", "direction_is_clear_of_the_k_point_error": true, "orbital_moments_μB": {"spins along c": {"Zr": -0.013, "Fe": 0.047}, "spins along a": {"Zr": -0.009, "Fe": 0.042}}}, "ground_state": {"method": "r²SCAN", "program": "dft", "energy_above_hull_meV_per_atom": 64, "magnetic_order": "antiferromagnetic"}, "notes_on_the_results": {"notes": ["In the calculated order, spins are parallel out to 4.31 Å, and opposed in all of the Fe–Fe pairs at 4.39 Å and in none at 4.97 Å. The real crystal's pattern can be another.", "Spin–orbit coupling is added to the collinear state by second variation. In r²SCAN the spin moments within atomic spheres are Zr ±0.27, Fe ±2.45 μB.", "The easy axis is c. Spins at right angles to it, along a, cost 0.195 meV per magnetic atom more, so K = 1.06 MJ/m³, to within about 0.02 from the k-points and how they are summed.", "In meV per magnetic atom, the energy along a less that along c is made of +0.290 from spin–orbit coupling in second variation with smearing, −0.007 from removing the smearing and −0.089 from the dipolar fields between the atoms (without a sample's shape). Half the change in each element's spin–orbit energy is Zr +0.070, Fe +0.220, Cu −0.002. That splits what two elements cause together equally between them, and would add up to the first part if second order were exact.", "Orbital moments are means over a site's atoms, projected on orthogonalised (Löwdin) atomic orbitals, in second variation, and positive where parallel to the atom's spin.", "The dipolar part is summed over the spin density of the run without spin–orbit coupling. It leaves out each atom's field on itself, taking an atom to be all the points that lie nearest to it. With touching spheres as the atoms, it would be −0.088 meV per magnetic atom, in place of −0.089.", "In its projected form, r²SCAN sees the spin density only along the direction that is being tested, so a tilt of the spins away from that direction has no exchange field. Symmetry lets the spins cant when they lie along some of these directions. The projected form leaves out the energy of that canting, which can exceed the whole anisotropy, and reverse its sign.", "The finest k-mesh has 8,640 points. The directions' energies are summed on it by tetrahedra, which have no smearing but converge more slowly with the k-mesh. The density, the spin and orbital moments and the elements' shares have a Gaussian smearing of 0.1 eV. The PAW data and the cutoff, of 561 eV, are the defaults of the DFT code."]}, "run_times": {"this_property": ["r²SCAN single point (12 atoms, 320 k-points, spin-polarised): 52 s on 4 vCPUs (Intel Xeon).", "NumPy and SciPy, dipolar sum over the spin density: 9 s on 4 vCPUs (Intel Xeon).", "r²SCAN single point with force-theorem magnetic anisotropy, continued from the converged state, 2 runs (12 atoms, 320 k-points, spin-polarised): 7.0 min (2,560-point k-mesh for the non-self-consistent bands) and 16 min (8,640-point k-mesh for the non-self-consistent bands) on 4 vCPUs (Intel Xeon).", "Together these used 95 vCPU-minutes."]}}